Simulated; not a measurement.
{"formula": "Sr4Sn2N", "space_group": "I4_1/amd", "property": "plasma frequency and Fermi velocity", "method": {"name": "r²SCAN", "program": "The DFT code and BoltzTraP2 26.3.1", "known_error": "In our tests on 28 metals, its plasma frequencies missed the measured ones by 13% in the median and were mostly too high, most of all in the magnets Fe and FeSn, at 1.7 and 2.6 times the measured."}, "notes": ["BoltzTraP2 interpolated the bands from 335 irreducible k-points. The sums over the Fermi surface are at 300 K, without spin–orbit coupling. The plasma frequency is Drude's, unscreened. All electrons are taken to have one mean free path λ, which isn't calculated. Correlations that make electrons heavier are left out.", "These are the figures of the magnetic order that is given, and can change much with that order."], "caution": "The crystal's structure or ground state is in some doubt; see the notes after the results.", "values": {"plasma_frequency_eV": 1.66, "rms_fermi_velocity_1e5_m_per_s": 3.08, "resistivity_times_mean_free_path_1e-16_ohm_m2": 59.1, "lowest_plasma_frequency_eV": 1.17, "highest_plasma_frequency_eV": 1.85, "resistivity_times_mean_free_path_along_best_axis_1e-16_ohm_m2": 47.2, "resistivity_times_mean_free_path_along_worst_axis_1e-16_ohm_m2": 119, "spin_polarisation_of_current_percent": 17}, "structure": {"origin_choice": 2, "cell": {"a": 5.228, "c": 30.198}, "sites": [["Sr", "8e", 0, 0.25, 0.1238], ["Sr", "8e", 0, 0.25, 0.7916], ["Sn", "8e", 0, 0.25, 0.2878], ["N", "4a", 0, 0.75, 0.125]], "relaxed_in": "r²SCAN", "starting_structure": "a calculated one, made by putting other elements into a structure from the Materials Project or the Crystallography Open Database and relaxing it with the learned potential PET-OMat"}, "ground_state": {"method": "r²SCAN", "program": "dft", "energy_above_hull_meV_per_atom": 81, "magnetic_order": "ferromagnetic", "kind_of_order_is_decided_in_this_method": false}, "notes_on_the_results": {"notes": ["The plasma frequency is 1.85 eV in the ab plane and 1.17 along c, with a root mean square of 1.66.", "The resistivity times λ is 47.2 × 10⁻¹⁶ Ω m² in the ab plane and 119 along c, with a harmonic mean of 59.1.", "The mean plasma frequency is 1.27 eV for the majority spin and 1.07 eV for the minority spin, which add in squares. In these sums the two spins have 0.22 and 0.11 states per eV and atom, with root-mean-square velocities of 2.89 and 3.43 × 10⁵ m/s. With one relaxation time, the current's spin polarisation is 17%, in favour of the majority spin.", "The remaining notes are on the crystal's structure and ground state.", "The magnetic order is undecided, since a rougher run with opposed spins, which are slight within the atomic spheres, ended near or below parallel spins and wasn't followed up. DFT often gives a metal weak moments that the real one lacks, so this one's may not be real."]}, "run_times": {"this_property": ["r²SCAN single point with band energies, 7 runs (14 atoms, 256 k-points, spin-polarised): from 24 s (bands at 30 k-points) to 93 s (bands at 320 k-points) on 16 vCPUs (AMD EPYC), summing to 6.8 min.", "BoltzTraP2, band interpolation and Boltzmann transport, 4 runs (14 atoms, 14 bands): from 3 s (30 irreducible k-points) to 4 s (335 irreducible k-points) on 4 vCPUs (Intel Xeon), summing to 13 s.", "Together these used 1.8 vCPU-hours."]}}